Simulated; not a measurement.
{"formula": "Cs3Mg2HgF9", "space_group": "P-3m1", "property": "effective masses", "method": {"name": "r²SCAN without spin–orbit coupling or phonons, as the bare bands' conductivity masses, averaged over each edge's carriers at 300 K", "program": "The DFT code and BoltzTraP2 26.3.1", "known_error": "We have no test on bands as narrow as its holes', whose masses depend strongly on the functional, and whose real carriers often hop as small polarons, while in our tests the electrons' masses of 12 semiconductors were 8% off HSE06's."}, "notes": ["A carrier's mass is the harmonic mean over directions.", "The distance to the next band is the least at one k-point, among the states within 0.1 eV of the edge.", "Spin–orbit coupling on its heavy atoms can change the masses markedly.", "The remaining notes are on the crystal's structure and ground state.", "The gap of a halide in r²SCAN is typically 25 to 35% too narrow, by our tests."], "values": {"electron_mass_mₑ": 0.93, "electron_masses_by_direction_mₑ": {"in the ab plane": 0.85, "along c": 1.2}, "electron_density_of_states_mass_mₑ": 0.89, "effective_density_of_conduction_states_at_300_K_per_cm3": 2.1e+19, "conduction_bottom_at": "Γ", "distance_to_the_next_conduction_band_eV": 4.67, "hole_mass_mₑ": 6.6, "hole_masses_by_direction_mₑ": {"in the ab plane": 5.2, "along c": 14}, "hole_density_of_states_mass_mₑ": 15, "effective_density_of_valence_states_at_300_K_per_cm3": 1.5e+21, "valence_top_at": "A", "distance_to_the_next_valence_band_eV": 0.0}, "structure": {"cell": {"a": 6.073, "c": 7.481}, "sites": [["Cs", "1a", 0, 0, 0], ["Cs", "2d", "1/3", "2/3", 0.3375], ["Mg", "2d", "1/3", "2/3", 0.8494], ["Hg", "1b", 0, 0, 0.5], ["F", "3e", 0.5, 0, 0], ["F", "6i", 0.1786, 0.8214, 0.686]], "relaxed_in": "r²SCAN", "starting_structure": "a calculated one from the Alexandria database"}, "ground_state": {"method": "r²SCAN", "program": "dft", "energy_above_hull_meV_per_atom": 16, "magnetic_order": "none"}, "notes_on_the_results": {"notes": ["Two bands meet at the valence top, to within 5 meV."]}, "run_times": {"this_property": ["r²SCAN single point with band energies (15 atoms, 36 k-points, bands at 38 k-points): 17 s on 4 vCPUs (Intel Xeon).", "r²SCAN single point with band energies, 4 runs (15 atoms, 36 k-points): from 12 s to 36 s (both of those: bands at 320 k-points) on 16 vCPUs (Intel Xeon), summing to 94 s.", "BoltzTraP2, band interpolation and Boltzmann transport (15 atoms, 6 bands, 466 irreducible k-points): 6 s on 4 vCPUs (AMD EPYC).", "Together these used 27 vCPU-minutes."]}}